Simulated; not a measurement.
{"formula": "AuRh5Se8", "space_group": "F-43m", "property": "electric field gradients and quadrupole couplings", "method": {"name": "r²SCAN", "program": "dft", "known_error": "In our tests on 74 crystals, none a known magnet or with a U, 83 quadrupole couplings lay typically 10% from the measured ones, but small ones can be far off, and in four salts with nearly degenerate d orbitals Fe's Mössbauer splittings were mostly 1.6 to 3 times too large."}, "notes": ["The gradients are for atoms at rest. Vzz is the tensor's principal value of largest size. A site's number counts its element's sites in the structure's order.", "Spin–orbit coupling is left out, which can move the gradients at and beside Au. In our tests it moved some heavy elements' by next to nothing, and Bi's in Bi₂Se₃ by over half.", "The gradients are those of the magnetic state, whose order, uneven filling of the orbitals or slight distortion can give a site a gradient or an asymmetry that the structure's symmetry forbids. Where it makes a site's atoms differ, the largest is given.", "The remaining notes are on the crystal's structure and ground state.", "The magnetic orders were compared without spin–orbit coupling, which is strong on Rh, and can change which is lowest."], "caution": "Some of these results are doubtful; see the notes after them.", "values": {"sites": {"Au": {"Vzz_1e21_V_per_m2": null}, "Rh1": {"Vzz_1e21_V_per_m2": 0.04}, "Rh2": {"Vzz_1e21_V_per_m2": -3.65, "asymmetry": 0.01, "Vzz_axis": "along ⟨111⟩"}, "Se1": {"Vzz_1e21_V_per_m2": 5.89, "asymmetry": 0.03}, "Se2": {"Vzz_1e21_V_per_m2": 6.02, "asymmetry": 0.0}}}, "structure": {"cell": {"a": 10.432}, "sites": [["Au", "4a", 0, 0, 0], ["Rh", "4c", 0.25, 0.25, 0.25], ["Rh", "16e", 0.6253, 0.6253, 0.6253], ["Se", "16e", 0.3844, 0.3844, 0.3844], ["Se", "16e", 0.8607, 0.8607, 0.8607]], "relaxed_in": "r²SCAN", "starting_structure": "a calculated one from the Alexandria database"}, "ground_state": {"method": "r²SCAN", "program": "dft", "energy_above_hull_meV_per_atom": 54, "magnetic_order": "antiferromagnetic"}, "notes_on_the_results": {"notes": ["In 10²¹ V/m², Vzz comes out as +0.21 (asymmetry 0.00) at Au. That isn't given as a value, since this run lacks the harder PAW data that we use for that element.", "By Löwdin's projections, Rh1's d orbitals hold 8.22 electrons, and dxy + dx²−y² − (dxz + dyz)/2 − dz² is 0.00, with z along the axis of Vzz; Rh2's d orbitals hold 8.17 electrons, and dxy + dx²−y² − (dxz + dyz)/2 − dz² is −0.04, with z along the axis of Vzz. These counts move charge from anions to cations, so they compare only between sites with like neighbours, and to about 0.03 electron. A positive imbalance makes Vzz more positive, but uneven p orbitals, which aren't counted, often outweigh it.", "The structure's symmetry would allow no gradient at Rh1, but the magnetic order, or a distortion too slight to be shown, breaks that symmetry.", "At Se1 and Se2, a coarser mesh of k-points may change the gradient by up to a quarter, or by 0.04 × 10²¹ V/m² where it is small.", "At Rh1 the asymmetry comes out as 0.00, with Vzz along ⟨100⟩. Only Vzz is given as a value, and it shows only that the gradient is near zero, since in a metal so small a one may be mostly the k-mesh's noise.", "The remaining notes are on the crystal's structure and ground state.", "DFT often gives a metal weak moments that the real one lacks, so this one's may not be real."]}, "run_times": {"this_property": ["r²SCAN single point with electric field gradients, 2 runs (28 atoms, spin-polarised): 73 s (96 k-points) and 85 s (245 k-points) on 16 vCPUs (AMD EPYC).", "r²SCAN single point (28 atoms, 216 k-points, spin-polarised): 2.2 min on 16 vCPUs (AMD EPYC).", "Together these used 77 vCPU-minutes."]}}